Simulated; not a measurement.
{"formula": "YMgFe", "space_group": "C2/m", "property": "magnetic ordering temperature, exchange couplings and magnons", "method": {"name": "r²SCAN linear response, with a classical Monte Carlo", "program": "The DFT code and UppASD 6.0.2"}, "notes": ["These values belong to the calculated collinear order, which may well not be the real one, and another order would have others.", "The spins are turned slightly, with all the electrons free to relax, and the energy is mapped on E = −Σ J e·e over pairs of unit vectors, so a positive J favours parallel spins.", "The Curie–Weiss temperature is much rougher than an ordering temperature, and can have the wrong sign where couplings compete.", "A coupling's neighbours are the number of such pairs that an atom of its first site has, on average.", "The remaining notes are on the crystal's structure and ground state.", "r²SCAN puts the magnetic metals Cr, Fe and Co too low in energy beside many of their compounds, so one that has been made can seem unstable, most of all where that element is among its competing phases.", "r²SCAN can give a metal moments that are too large, or that the real one lacks, and can choose the wrong order."], "caution": "Some of these results are doubtful; see the notes after them.", "structure": {"cell": {"a": 13.077, "b": 3.782, "c": 5.483, "beta": 98.05}, "sites": [["Y", "4i", 0.1343, 0, 0.3292], ["Mg", "4i", 0.4182, 0, 0.1924], ["Fe", "4i", 0.2301, 0, 0.8738]], "relaxed_in": "r²SCAN", "starting_structure": "a calculated one from the Alexandria database"}, "values": {"curie_temperature_K": 693, "mean_field_temperature_K": 1050, "curie_weiss_temperature_K": 1050, "model_keeps_the_order": true, "magnon_bandwidth_meV": 444, "mean_spins_with_what_they_induce_μB": {"Fe": 1.96}, "chief_couplings": [{"pair": "Fe–Fe", "distance_Å": 2.36, "neighbours": 2, "J_meV": 65.9}, {"pair": "Fe–Fe", "distance_Å": 3.78, "neighbours": 2, "J_meV": 30.0}, {"pair": "Fe–Fe", "distance_Å": 5.85, "neighbours": 2, "J_meV": 14.8}, {"pair": "Fe–Fe", "distance_Å": 6.66, "neighbours": 4, "J_meV": 3.6}, {"pair": "Fe–Fe", "distance_Å": 6.79, "neighbours": 1, "J_meV": 7.0}, {"pair": "Fe–Fe", "distance_Å": 6.81, "neighbours": 4, "J_meV": 5.6}, {"pair": "Fe–Fe", "distance_Å": 7.56, "neighbours": 2, "J_meV": -5.1}]}, "ground_state": {"method": "r²SCAN", "program": "dft", "energy_above_hull_meV_per_atom": 157, "magnetic_order": "ferromagnetic"}, "notes_on_the_results": {"notes": ["In this calculation it is a metal. The moment on Y (0.37 μB) counts as induced, and not as a spin. Induced moments are by Hirshfeld's partitioning.", "All of one atom's couplings add up to: Fe +273 meV. The model fades them out between 12 and 24 Å, and each sum is of the faded ones, though the chief couplings are given whole.", "In the model this order is stable against every small turn, so no spiral, canting or other order lies lower.", "The magnons are from linear spin-wave theory without anisotropy, and the stiffness D of ħω = Dq² is 474 meV Å², the geometric mean of three principal values that run from 100 to 1400. That is an exchange stiffness A of 5.5 pJ/m. But the long waves depend too much on distant couplings for that to be given as a value. The higher magnons would be broadened by the electrons' spin flips.", "The response is on a k-mesh of 750 points, with a smearing of 0.1 eV.", "A metal's distant couplings converge slowly. In our test on 142 metals of up to 16 atoms, by the force theorem, a k-mesh 1.5 times as fine, with the couplings faded out by 36 Å, changed the mean-field temperature by a median 1%. It changed those stiffnesses and magnon speeds that we would give as values by a median 3%, and one in ten by over 14%, and it reversed the order's stability against small turns in 9 of the metals."]}, "run_times": {"this_property": ["r²SCAN single point (6 atoms, 120 k-points, spin-polarised, light settings): 17 s on 4 vCPUs (Intel Xeon).", "r²SCAN single point with exchange couplings (6 atoms, 750 k-points, spin-polarised): 11 min on 8 vCPUs (Intel Xeon).", "UppASD, classical Heisenberg Monte Carlo temperature scan with the model's ground state and spin waves (2 spins and 877 couplings per cell, supercells of some thousands of spins): 8.2 min on 2 vCPUs (AMD EPYC).", "Together these used 1.7 vCPU-hours."]}}